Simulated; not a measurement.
{"formula": "La", "space_group": "P6_3/mmc", "property": "the elastic constants, and the bulk, shear and Young's moduli, in a hybrid", "method": {"name": "small strains in a hybrid, starting from the crystal as relaxed in HSEsol", "program": "dft", "run_in": "HSEsol", "as_run": ["The DFT code strained the relaxed crystal in HSEsol. Its stresses are corrected for a coarse k-mesh by runs of r²SCAN. r²SCAN has next to no gap there, so that correction is rough."], "in_general": "The crystal is strained slightly along each independent direction, in the hybrid that relaxed it and its own magnetic order. Each cell's atoms are relaxed on a coarse k-mesh, and r²SCAN's change of stress on a fine one corrects for that, except in a magnetic or correlated insulator, or where a strain nearly closes r²SCAN's gap. The moduli are Hill's means at 0 K. The DFT code relaxes the crystal and each strained cell's atoms, and gives the stresses. Our own scripts combine them and fit the constants."}, "caution": "Some of these results are doubtful; see the notes after them.", "structure": {"cell": {"a": 3.741, "c": 12.051}, "sites": [["La", "2a", 0, 0, 0], ["La", "2c", "1/3", "2/3", 0.25]], "relaxed_in": "HSEsol", "starting_structure": "a measured one from the Crystallography Open Database"}, "values": {"bulk_modulus_in_GPa": 26, "shear_modulus_in_GPa": 15, "Young's_modulus_in_GPa": 38}, "notes_on_the_results": {"notes": ["The DFT code strained the relaxed crystal in HSEsol. Its stresses are corrected for a coarse k-mesh by runs of r²SCAN. r²SCAN has next to no gap there, so that correction is rough.", "Elastic constants in GPa (atoms relaxed under strains of about 2%, x along a and y in the plane of a and b): C₁₁ = 48.3, C₁₂ = 20.0, C₁₃ = 11.6, C₃₃ = 50.2, C₄₄ = 13.6.", "A polycrystal, by Hill's mean: bulk modulus 25.9 GPa, shear modulus 15.0 GPa, Young's modulus 37.7 GPa, Poisson's ratio 0.26.", "With 400 k-points on the coarse mesh in place of 243, the bulk and shear moduli are 26.0 and 15.2 GPa, and single strains' stiffnesses move by up to 2%.", "Held at the hybrid's lattice and not its own, and with its atoms relaxed, r²SCAN gives a bulk modulus of 23.9 GPa and a shear modulus of 12.9 GPa."], "on_the_method": {"caveats": ["With 400 k-points on the coarse mesh in place of 243, the bulk and shear moduli are 26.0 and 15.2 GPa, and single strains' stiffnesses move by up to 2%."]}}, "run_times": {"this_calculation": ["r²SCAN relaxation in a fixed cell for the elastic constants, 5 runs (4 atoms, 2,400 k-points): from 9 s (1 step) to 90 s (4 steps) on 16 vCPUs, summing to 2.9 min.", "HSEsol relaxation in a fixed cell for the elastic constants, 4 runs (4 atoms, 243 k-points): from 36 s (1 step) to 3.6 min (3 steps) on 16 vCPUs, summing to 7.7 min.", "r²SCAN single point for the elastic constants, 10 runs (4 atoms): from 4 s (243 k-points) to 10 s (400 k-points) on 4 vCPUs, summing to 72 s.", "r²SCAN single point for the elastic constants, 2 runs (4 atoms, 2,400 k-points): 11 to 20 s each on 16 vCPUs.", "HSEsol single point for the elastic constants, 4 runs (4 atoms, 400 k-points): 67 s to 4.9 min each on 16 vCPUs, summing to 11 min.", "Together these used 6.0 vCPU-hours."]}}